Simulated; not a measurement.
{"formula": "CrAu4", "space_group": "I4/m", "property": "phonon spectrum", "method": {"name": "harmonic phonons by finite displacements in r²SCAN", "program": "The DFT code for the forces and phonopy 4.13 for the interpolation, with our own scripts for the force constants and sums", "known_error": "In our tests on crystals that r²SCAN makes magnetic metals, the highest optical frequency at Γ, without any longitudinal shift, was typically 4% from the measured one and at worst 19% (12 crystals), but it gave a stable ferromagnet (hcp Co) a large imaginary mode in two programs."}, "notes": ["The force constants are from frozen waves at 4 distinct wavevectors, on a superlattice that is at least 8 Å across.", "The electrons are smeared by 0.15 eV, which weakens any anomaly that comes from the Fermi surface.", "On a superlattice under 10 Å across the displacements may be off by 5% or more, since it has few of the long waves on which they rest.", "The sums over the modes are given whether or not the crystal survives to each temperature, and leave out anharmonicity, thermal expansion, the electrons' part and the spins' part.", "The k-points can move a metal's low modes far: in our tests a denser mesh raised one by half in one metal, and made a large imaginary one real in another.", "An instability that the Fermi surface causes between the calculated wavevectors could be missed, as could a weak one to a uniform strain.", "The Debye temperature is that of a Debye spectrum with the same mean frequency, and can lie far from the usual one, which rests on the sound waves.", "The dispersion's lines are in the reciprocal axes of the conventional cell, and run from Γ up to the wave that doubles the primitive cell. A point with * is interpolated, which is least sure for the lowest branches, and can make a real mode imaginary. On a superlattice under 10 Å across, a low mode with * can be off by half or more, as one was in our test of HfVGe.", "Wavevectors q are in the reciprocal axes of the conventional cell.", "The values leave out spin–orbit coupling.", "The remaining notes are on the crystal's structure and ground state.", "r²SCAN can give a metal moments that are too large, or that the real one lacks, and can choose the wrong order."], "structure": {"cell": {"a": 6.432, "c": 4.124}, "sites": [["Cr", "2a", 0, 0, 0], ["Au", "8h", 0.203, 0.397, 0]], "relaxed_in": "r²SCAN", "starting_structure": "a calculated one from the Materials Project"}, "values": {"has_imaginary_modes": false, "highest_frequency_cm-1": 183, "optical_frequencies_at_gamma_cm-1": [66, 81, 90, 98, 98, 102, 102, 125, 137, 167, 176, 176], "frequencies_at_zone_boundary_cm-1": {"q = (1/2, 1/2, 0)": [46, 50, 51, 57, 73, 84, 96, 97, 102, 118, 122, 129, 172, 172, 182], "q = (1/2, 0, 1/2)": [53, 57, 62, 65, 70, 71, 87, 92, 100, 121, 130, 132, 175, 176, 183], "q = (0, 0, 1)": [59, 64, 66, 66, 72, 72, 73, 106, 106, 115, 120, 127, 178, 180, 180]}, "dispersion_cm-1": {"(ζ, 0, 0)": {"ζ = 0": [0, 0, 0, 66, 81, 90, 98, 98, 102, 102, 125, 137, 167, 176, 176], "ζ = 1/4*": [18, 20, 42, 64, 77, 82, 97, 100, 102, 109, 126, 134, 169, 176, 177], "ζ = 1/2*": [36, 38, 58, 73, 74, 80, 91, 92, 106, 115, 121, 132, 173, 177, 178], "ζ = 3/4*": [51, 55, 59, 67, 74, 80, 82, 101, 108, 116, 117, 129, 177, 179, 180], "ζ = 1": [59, 64, 66, 66, 72, 72, 73, 106, 106, 115, 120, 127, 178, 180, 180]}, "(ζ, ζ, 0)": {"ζ = 0": [0, 0, 0, 66, 81, 90, 98, 98, 102, 102, 125, 137, 167, 176, 176], "ζ = 1/8*": [13, 14, 30, 66, 78, 85, 98, 100, 101, 106, 126, 136, 168, 175, 177], "ζ = 1/4*": [26, 28, 57, 64, 73, 76, 96, 100, 104, 112, 125, 133, 170, 174, 179], "ζ = 3/8*": [37, 41, 58, 66, 70, 80, 93, 98, 105, 117, 122, 131, 171, 173, 181], "ζ = 1/2": [46, 50, 51, 57, 73, 84, 96, 97, 102, 118, 122, 129, 172, 172, 182]}, "(0, 0, ζ)": {"ζ = 0": [0, 0, 0, 66, 81, 90, 98, 98, 102, 102, 125, 137, 167, 176, 176], "ζ = 1/4*": [27, 27, 60, 62, 82, 83, 83, 89, 113, 113, 114, 141, 173, 176, 176], "ζ = 1/2*": [53, 53, 62, 70, 70, 79, 79, 89, 113, 113, 114, 143, 178, 178, 179], "ζ = 3/4*": [63, 63, 64, 68, 71, 71, 72, 97, 108, 108, 128, 135, 179, 180, 180], "ζ = 1": [59, 64, 66, 66, 72, 72, 73, 106, 106, 115, 120, 127, 178, 180, 180]}}, "density_of_states": {"bin_width_cm-1": 10, "percent_of_modes": [0, 0, 1, 2, 4, 8, 13, 9, 8, 9, 7, 6, 6, 7, 0, 0, 0, 17, 3]}, "mean_frequency_cm-1": 104, "mean_frequency_by_element_cm-1": {"Cr": 165, "Au": 89}, "debye_temperature_of_the_mean_frequency_K": 199, "widest_gap_cm-1": 24, "branch_groups": [{"branches": 12, "range_cm-1": [0, 143], "kinetic_energy_percent": {"Au": 96}}, {"branches": 3, "range_cm-1": [167, 183], "kinetic_energy_percent": {"Cr": 86, "Au": 14}}], "zero_point_energy_meV_per_atom": 19.3, "vibrational_free_energy_meV_per_atom": {"50 K": 18, "100 K": 11, "200 K": -19, "298 K": -60, "600 K": -231, "1000 K": -517}, "vibrational_entropy_J_per_K_mol_atoms": {"50 K": 8.1, "100 K": 19.9, "200 K": 35.4, "298 K": 45.0, "600 K": 62.2, "1000 K": 74.9}, "isochoric_heat_capacity_J_per_K_mol_atoms": {"50 K": 13.2, "100 K": 20.4, "200 K": 23.6, "298 K": 24.3, "600 K": 24.8, "1000 K": 24.9}, "isochoric_specific_heat_at_298_K_J_per_g_K": 0.145, "mean_on_site_force_constant_N_per_m": {"Cr": 87, "Au": 104}, "rms_displacement_along_one_axis_at_298_K_Å": {"Cr": 0.092, "Au": 0.092}, "rms_displacement_along_one_axis_at_0_K_Å": {"Cr": 0.046, "Au": 0.034}, "rms_displacement_by_axis_at_298_K_Å": {"Cr": {"c": 0.091, "perpendicular to c": 0.092}, "Au": {"c": 0.092, "perpendicular to c": 0.092}}}, "ground_state": {"method": "r²SCAN", "program": "dft", "energy_above_hull_meV_per_atom": 0, "magnetic_order": "antiferromagnetic"}, "notes_on_the_results": {"notes": ["The zone's boundary is listed only where a wave doubles the cell. The softest mode there has 100% of its kinetic energy on Au, and moves the atoms mostly perpendicular to c. Au moves furthest.", "The forces are those of its calculated antiferromagnetic order at 0 K."]}, "run_times": {"this_property": ["r²SCAN single point, 25 runs (spin-polarised): from 20 s (10 atoms, 512 k-points) to 5.8 min (20 atoms, 256 k-points) on 16 vCPUs, summing to 69 min.", "phonopy, phonon spectrum and thermal properties from given force constants (5 atoms): 2 s on 4 vCPUs (Intel Xeon).", "phonopy, phonon density of states from given force constants (5 atoms): 1 s on 4 vCPUs (Intel Xeon).", "phonopy, phonon dispersion from given force constants (5 atoms): 2 s on 4 vCPUs (Intel Xeon).", "Together these used 18 vCPU-hours."]}}